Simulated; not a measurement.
{"formula": "Bi2W2O9", "space_group": "Pbcn", "property": "point defect", "of": {"defect": "Bi vacancy"}, "method": {"name": "r²SCAN supercell at one k-point, searched from several starting structures in PBEsol, corrected for its size, and set against HSE06's band edges", "program": "VASP 6.6.1, with our DFT code for the band edges and the permittivity, and pydefect 0.10.1 for the correction", "known_error": "This sort of defect wasn't checked systematically, but donors' levels deeper than 0.1 eV were 0.4 eV from measured ones on average, and anion vacancies' 0.6 eV; formation energies were 0.5 eV off for Schottky and Frenkel pairs, nearly all in halides, and a like calculation of neutral oxygen vacancies was 0.8 eV off."}, "notes": ["At a charge of −1 or above, the vacancy's holes can bond the anions around it in many ways. So further starting structures brought those anions together, or moved one towards the empty site. The most promising new structures, if any, were also relaxed in r²SCAN, and count where it finds them clearly lower. A still lower one isn't ruled out.", "Each charge's spin was chosen at a k-point that splits degenerate levels, and in PBEsol unless another came close there, so a higher one may be the true one. Only the nearest neighbours are listed, so longer bonds may be left out. In such a compound of Bi and W, HSE06's gap may be too wide as well as too narrow, and the levels' depths err with it. The edges' error also passes into the formation energies of charged states, and of those with a shallow or localised carrier."], "caution": "Some of these results are doubtful; see the notes after them.", "values": {"host_band_gap_eV": 3.57, "stable_charges": [2, 1, -3], "further_charges_may_be_stable": true, "transition_levels": [{"charges": "+2/+1", "above_valence_band_eV": 0.9, "below_conduction_band_eV": 2.67}, {"charges": "+1/-3", "above_valence_band_eV": 1.29, "below_conduction_band_eV": 2.28}], "formation_energy_with_fermi_level_at_valence_band_top_eV": {"+2": 2.07, "+1": 2.97, "0": 4.7, "-1": 6.25, "-3": 8.13}, "formation_energy_with_fermi_level_in_mid_gap_eV": 2.78, "growth_for_these_energies": {"favours_the_defect": "most", "chemical_potentials_from_elements_at_0_K_eV": {"Bi": -2.05}, "in_equilibrium_with": ["O₂ gas at 1000 K and 1 bar", "solid WO₃ from the Materials Project"]}, "opposite_growth": {"chemical_potentials_from_elements_at_0_K_eV": {"Bi": 0.0}, "in_equilibrium_with": ["elemental Bi"], "adds_to_formation_energy_eV": 2.05}, "unpaired_electrons": {"+2": 1, "+1": 2, "-3": 0}}, "structure": {"cell": {"a": 23.836, "b": 5.436, "c": 5.458}, "sites": [["Bi", "8d", 0.1963, 0.2282, 0.1342], ["W", "8d", 0.0764, 0.2543, 0.6666], ["O", "4c", 0, 0.6911, 0.25], ["O", "8d", 0.0655, 0.0424, 0.4254], ["O", "8d", 0.0879, 0.4694, 0.9937], ["O", "8d", 0.1515, 0.1809, 0.7268], ["O", "8d", 0.2498, 0.012, 0.4141]], "relaxed_in": "r²SCAN", "starting_structure": "a measured one from the Crystallography Open Database"}, "ground_state": {"method": "r²SCAN", "program": "our DFT code", "energy_above_hull_meV_per_atom": 0, "magnetic_order": "none"}, "notes_on_the_results": {"notes": ["Charges from +3 to −3 were calculated, in a supercell of 208 atoms whose images lie 10.9 Å apart. There, at one mean-value k-point, away from Γ, VASP relaxed 63 defect structures with PBEsol, and then, with r²SCAN, the best at each charge that the defect held. A relaxation stops, often at its first step in the second functional, once it is predicted to gain under 4 meV more in the first or 8 meV in the second, and that gain is counted. One that runs out of steps may have up to 50 meV left. The size correction (after Kumagai and Oba) uses a static permittivity of 31 to 56 by axis. Of two sites it is on the one that is lowest at a charge of −3, by 0.00 eV in PBEsol. Its other charges were started only there, and on another site its levels may differ.", "Aligned by the mean electrostatic potential, HSE06's valence-band top lies 0.51 eV below r²SCAN's, and its conduction-band bottom 0.33 eV above r²SCAN's, whose gap is 2.73 eV with the supercell's settings. These values leave out spin–orbit coupling, which narrows the ground state's gap by 0.09 eV. Unless it is said below, a deep level stays put while those edges move, so its depth changes by that edge's shift.", "The level (+1/−3) takes more than one electron at once (negative U), and there the charge 0 lies 0.44 eV higher, −1 lies 0.70 eV higher and −2 lies 0.49 eV higher with its hole self-trapped (and its self-interaction taken out).", "At a charge of −3, its 6 nearest O (at first 2.18 to 2.52 Å away) move about 0.2 Å outwards. At a charge of +1, with two unpaired electrons and 94% of the atoms' spin on two O, one O atom nearby moves 1.1 Å towards the site, and then has 1 O at 1.22 Å, while one other O atom moves 1.1 Å towards the site. At a charge of +2, with one unpaired electron and 87% of the atoms' spin on three O, one O atom nearby moves 2.4 Å, into the empty site, and then has 2 O at 1.34 to 1.38 Å.", "At a charge of −1 it or the atoms near it can rearrange, but the best such structure that was found misses being stable by 0.70 eV where it comes nearest: one O atom nearby moves 1.3 Å, and then has 1 O at 1.48 Å.", "At a charge of +1 the defect can capture an electron from the conduction-band bottom, which frees 1.84 eV. Its luminescence isn't settled, since the run at a charge of 0 with the atoms held didn't finish. This capture is at the level (+1/0), 1.73 eV above the valence-band top and 1.84 eV below the conduction-band bottom. That isn't among the levels above, since the state at a charge of 0 misses being stable by 0.44 eV where it comes nearest. In that state, with one unpaired electron and 87% of the atoms' spin on two O, one O atom nearby moves 1.3 Å, and then has 1 O at 1.33 Å.", "These further numbers aren't settled. A state at a charge of +3 isn't counted, since this method can't put a further, loosely held hole on the same footing as the trapped first one. If it is counted, then by r²SCAN's own states, at +3, +2, +1, 0, −1, −2 and −3, without the trapped one, (+3/+2) lies 0.29 eV above the valence-band top.", "With the Fermi level at the valence-band top, W on Bi's site and a distant vacancy of W together cost 2.5 eV less, so there this vacancy may turn into such a pair.", "With the Fermi level at the valence-band top, the formation energy is 7.33 eV at a charge of −2. By these runs that charge is never stable.", "O₂ is taken as no richer than at 1000 K and 1 bar, and all else is at 0 K. With the Fermi level less than 0.86 eV below the conduction-band bottom its energy is below zero, so it would form until it had pushed the Fermi level back.", "The remaining notes are on the crystal's structure and ground state.", "The crystal's relaxation began in space group Pna2_1 with 52 atoms in the primitive cell, and ended within 0.03 Å of the higher symmetry of space group Pbcn.", "Without spin–orbit coupling, a wide gap in r²SCAN of an oxide of Bi is typically within about 10% of the measured edge of absorption."]}, "run_times": {"this_property": ["Our DFT code, r²SCAN single point (52 atoms, 18 k-points): 45 s on 4 vCPUs (AMD EPYC).", "Our DFT code, r²SCAN single point (52 atoms, 50 k-points): 35 s on 16 vCPUs (AMD EPYC).", "Our DFT code, HSE06 single point with band energies (52 atoms, 18 k-points, bands at 4 k-points): 6.8 min on 32 vCPUs (AMD EPYC).", "Our DFT code, r²SCAN single point with band energies (52 atoms, 30 k-points, bands at 4 k-points): 36 s on 16 vCPUs (AMD EPYC).", "Our DFT code, r²SCAN DFPT Γ-point phonons, permittivity and Born charges with their ground state (52 atoms, 24 k-points, further k-points of its own for the field's response): 12 min on 16 vCPUs (AMD EPYC).", "pydefect, finite-size charge corrections, 80 runs: 2 to 9 s each on 4 vCPUs, summing to 5.2 min.", "Its runs, timed or not, include those on the perfect crystal, and any on an element, but not those behind its hull of competing phases."]}}